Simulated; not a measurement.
{"formula": "TiTaP2", "space_group": "P-3m1", "property": "electric field gradients and quadrupole couplings", "method": {"name": "r²SCAN", "program": "dft", "known_error": "In our tests on 74 crystals, 83 quadrupole couplings of various elements lay typically 10% from the measured ones, and within 25% four times in five, though small ones can be far off."}, "notes": ["The gradients are for atoms at rest. Vzz is the tensor's principal value of largest size. A coupling is the size of eQVzz/h, for the isotope's tabulated quadrupole moment Q (Stone, IAEA, INDC(NDS)-0833, 2021).", "Spin–orbit coupling is left out, which can move the gradients at and beside Ta. In our tests it moved some heavy elements' by next to nothing, and Bi's in Bi₂Se₃ by over half."], "caution": "Some of these results are doubtful; see the notes after them.", "values": {"sites": {"Ti": {"Vzz_1e21_V_per_m2": -3.44, "asymmetry": 0.0, "Vzz_axis": "along c", "isotope": "49Ti", "quadrupole_coupling_size_MHz": 20.6, "highest_NQR_line_MHz": 4.41}, "Ta": {"Vzz_1e21_V_per_m2": -19.8, "asymmetry": 0.0, "isotope": "181Ta", "quadrupole_coupling_size_MHz": 1521, "highest_NQR_line_MHz": 326}, "P": {"Vzz_1e21_V_per_m2": 0.26, "asymmetry": 0.0}}}, "structure": {"cell": {"a": 3.383, "c": 6.354}, "sites": [["Ti", "1a", 0, 0, 0], ["Ta", "1b", 0, 0, 0.5], ["P", "2d", "1/3", "2/3", 0.2461]], "relaxed_in": "r²SCAN", "starting_structure": "a calculated one from the Alexandria database"}, "ground_state": {"method": "r²SCAN", "program": "dft", "energy_above_hull_meV_per_atom": 106, "magnetic_order": "none"}, "notes_on_the_results": {"notes": ["At Ta and P, a coarser mesh of k-points may change the gradient by up to a quarter, or by 0.04 × 10²¹ V/m² where it is small."]}, "run_times": {"this_property": ["r²SCAN single point with electric field gradients, 2 runs (4 atoms): 10 s (19,494 k-points) and 12 s (7,488 k-points) on 16 vCPUs."]}}